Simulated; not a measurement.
{"formula": "MnRu4Al5", "space_group": "P4/mmm", "property": "magnetocrystalline anisotropy and orbital moments", "method": {"name": "r²SCAN with spin–orbit coupling, in the projected form, by second variation, summed by tetrahedra", "program": "dft", "known_error": "On 20 ferromagnetic metals in our tests, given their measured structures and orders, it had the measured easy direction for 16 and the anisotropy constant within a factor of two for 10, but another order can reverse its sign. r²SCAN has no unique form for spins that can tilt. On 60 random magnets with small cells, in the DFT code but with smearing, older PAW data and coarser k-meshes, the spin–orbit part in its multicollinear form, which we trust less, differed from the projected form's by a median of 21%, and had the other sign for 6. In the projected form, second variation came within 10% of self-consistent runs for 56 of the 58 of those that had both."}, "notes": ["In the calculated order, spins are opposed in all of the Mn–Mn pairs at 3.02 Å and in none at 4.28 Å. The real crystal's pattern can be another.", "The anisotropy is for 0 K, and includes the dipolar energy. We haven't tested the orbital moments against measurements.", "An element's sites are numbered as they come in the structure.", "The remaining notes are on the crystal's structure and ground state.", "r²SCAN can give a metal moments that are too large, or that the real one lacks, and can choose the wrong order."], "structure": {"cell": {"a": 3.025, "c": 14.723}, "sites": [["Mn", "1a", 0, 0, 0], ["Ru", "2g", 0, 0, 0.1964], ["Ru", "2g", 0, 0, 0.3994], ["Al", "1d", 0.5, 0.5, 0.5], ["Al", "2h", 0.5, 0.5, 0.1091], ["Al", "2h", 0.5, 0.5, 0.3006]], "relaxed_in": "r²SCAN", "starting_structure": "a calculated one from the Alexandria database"}, "values": {"anisotropy_constant_MJ_per_m3": -0.12, "anisotropy_energy_meV_per_magnetic_atom": -0.1, "easy_plane_at_right_angles_to": "c", "direction_is_clear_of_the_k_point_error": true, "orbital_moments_μB": {"spins along c": {"Mn": 0.017, "Ru1": 0.006}, "spins along a": {"Mn": 0.02, "Ru1": 0.0}}}, "ground_state": {"method": "r²SCAN", "program": "dft", "energy_above_hull_meV_per_atom": 52, "magnetic_order": "antiferromagnetic"}, "notes_on_the_results": {"notes": ["Spin–orbit coupling is added to the collinear state by second variation. In r²SCAN the spin moments within atomic spheres are Mn ±3.56, Ru1 ±0.12 μB.", "The spins lie in the plane at right angles to c. Along c they cost 0.104 meV per magnetic atom more, so K = −0.124 MJ/m³, to within about 0.045 from the k-points and how they are summed.", "In meV per magnetic atom, the energy along a less that along c is made of −0.230 from spin–orbit coupling in second variation with smearing, +0.075 from removing the smearing and +0.050 from the dipolar fields between the atoms (without a sample's shape). Half the change in each element's spin–orbit energy is Mn −0.143, Ru −0.113, Al −0.002. That splits what two elements cause together equally between them, and would add up to the first part if second order were exact.", "Orbital moments are means over a site's atoms, projected on orthogonalised (Löwdin) atomic orbitals, in second variation, and positive where parallel to the atom's spin.", "The dipolar part is summed over the spin density of the run without spin–orbit coupling. It leaves out each atom's field on itself, taking an atom to be all the points that lie nearest to it. With touching spheres as the atoms, it would be +0.045 meV per magnetic atom, in place of +0.050.", "In its projected form, r²SCAN sees the spin density only along the direction that is being tested, so a tilt of the spins away from that direction has no exchange field.", "The finest k-mesh has 3,888 points. The directions' energies are summed on it by tetrahedra, which have no smearing but converge more slowly with the k-mesh. The density, the spin and orbital moments and the elements' shares have a Gaussian smearing of 0.1 eV. The PAW data and the cutoff, of 528 eV, are the defaults of the DFT code."]}, "run_times": {"this_property": ["r²SCAN single point (20 atoms, 144 k-points, spin-polarised): 12 s on 8 vCPUs (Intel Xeon).", "NumPy and SciPy, dipolar sum over the spin density: 6 s on 8 vCPUs (Intel Xeon).", "r²SCAN single point with force-theorem magnetic anisotropy, continued from the converged state, 2 runs (20 atoms, 144 k-points, spin-polarised): 2.5 min (1,152-point k-mesh for the non-self-consistent bands) and 5.4 min (3,888-point k-mesh for the non-self-consistent bands) on 8 vCPUs (Intel Xeon).", "Together these used 66 vCPU-minutes."]}}